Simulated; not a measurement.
{"formula": "Rb2Ni(H2P2O7)2·2H2O", "space_group": "P-1", "property": "electric field gradients and quadrupole couplings", "method": {"name": "r²SCAN+U (U = 2.4 eV on Ni)", "program": "our DFT code", "known_error": "In our tests on 74 crystals, none a known magnet or with a U, 83 quadrupole couplings lay typically 10% from the measured ones, but small ones can be far off, and in four salts with nearly degenerate d orbitals Fe's Mössbauer splittings were mostly 1.6 to 3 times too large."}, "notes": ["The gradients are for atoms at rest. Vzz is the tensor's principal value of largest size. A coupling is the size of eQVzz/h, for the isotope's tabulated quadrupole moment Q (Stone, IAEA, INDC(NDS)-0833, 2021). A site's number counts its element's sites in the structure's order.", "The gradient at Ni is less sure than the known error says. In our repeats of gradients over 0.3 × 10²¹ V/m² that passed our other checks, our DFT code's and VASP's sizes differed by over a quarter at 17 of 48 sites of Ni and 12 of 44 of Ir, against 4% of all others.", "The gradients are those of the magnetic state, whose order, uneven filling of the orbitals or slight distortion can give a site a gradient or an asymmetry that the structure's symmetry forbids. Where it makes a site's atoms differ, the largest is given. An NQR line leaves out the hyperfine field of that order, which would split it.", "Our tests had no ²H. Where water or a CH₃, NH₃ or NH₄ group turns, a measured coupling is an average, and can be far smaller.", "The remaining notes are on the crystal's structure and ground state.", "In our tests on oxides of divalent Mn or Ni, the gap in r²SCAN with a U was mostly too narrow, by up to 1.8 eV.", "r²SCAN+U can choose the wrong magnetic order, or give one to a crystal that really has none."], "caution": "Some of these results are doubtful; see the notes after them.", "values": {"sites": {"Rb": {"Vzz_1e21_V_per_m2": -3.26, "asymmetry": 0.24, "Vzz_axis": "at 41° to its shortest bond (to O)", "isotope": "87Rb", "quadrupole_coupling_size_MHz": 10.5, "highest_NQR_line_MHz": 5.31}, "Ni": {"Vzz_1e21_V_per_m2": 0.72, "asymmetry": 0.5, "isotope": "61Ni", "quadrupole_coupling_size_MHz": 2.83, "highest_NQR_line_MHz": 1.47}, "H1": {"Vzz_1e21_V_per_m2": 3.39, "asymmetry": 0.13, "isotope": "2H", "quadrupole_coupling_size_MHz": 0.234, "highest_NQR_line_MHz": 0.183}, "H2": {"Vzz_1e21_V_per_m2": 3.4, "asymmetry": 0.13, "isotope": "2H", "quadrupole_coupling_size_MHz": 0.235, "highest_NQR_line_MHz": 0.184}, "H3": {"Vzz_1e21_V_per_m2": 2.02, "asymmetry": 0.17, "isotope": "2H", "quadrupole_coupling_size_MHz": 0.14, "highest_NQR_line_MHz": 0.111}, "H4": {"Vzz_1e21_V_per_m2": 2.1, "asymmetry": 0.16, "isotope": "2H", "quadrupole_coupling_size_MHz": 0.145, "highest_NQR_line_MHz": 0.114}, "P1": {"Vzz_1e21_V_per_m2": 5.24, "asymmetry": 1.0}, "P2": {"Vzz_1e21_V_per_m2": 5.62, "asymmetry": 0.77}, "O1": {"Vzz_1e21_V_per_m2": -13.6, "asymmetry": 0.71, "isotope": "17O", "quadrupole_coupling_size_MHz": 8.4, "highest_NQR_line_MHz": 2.33}, "O2": {"Vzz_1e21_V_per_m2": 12.6, "asymmetry": 0.57, "isotope": "17O", "quadrupole_coupling_size_MHz": 7.79, "highest_NQR_line_MHz": 2.21}, "O3": {"Vzz_1e21_V_per_m2": 8.62, "asymmetry": 0.33, "isotope": "17O", "quadrupole_coupling_size_MHz": 5.34, "highest_NQR_line_MHz": 1.57}, "O4": {"Vzz_1e21_V_per_m2": 8.32, "asymmetry": 0.19, "isotope": "17O", "quadrupole_coupling_size_MHz": 5.15, "highest_NQR_line_MHz": 1.53}, "O5": {"Vzz_1e21_V_per_m2": 10.9, "asymmetry": 0.78, "isotope": "17O", "quadrupole_coupling_size_MHz": 6.73, "highest_NQR_line_MHz": 1.85}, "O6": {"Vzz_1e21_V_per_m2": 8.24, "asymmetry": 0.31, "isotope": "17O", "quadrupole_coupling_size_MHz": 5.1, "highest_NQR_line_MHz": 1.5}, "O7": {"Vzz_1e21_V_per_m2": 8.51, "asymmetry": 0.55, "isotope": "17O", "quadrupole_coupling_size_MHz": 5.27, "highest_NQR_line_MHz": 1.5}, "O8": {"Vzz_1e21_V_per_m2": 11.3, "asymmetry": 0.83, "isotope": "17O", "quadrupole_coupling_size_MHz": 6.98, "highest_NQR_line_MHz": 1.9}}}, "structure": {"cell": {"a": 6.935, "b": 7.334, "c": 7.705, "alpha": 81.6, "beta": 70.6, "gamma": 85.56}, "sites": [["Rb", "2i", 0.4041, 0.7805, 0.2071], ["Ni", "1a", 0, 0, 0], ["H", "2i", 0.1159, 0.3198, 0.7957], ["H", "2i", 0.1184, 0.1838, 0.6535], ["H", "2i", 0.2363, 0.466, 0.0452], ["H", "2i", 0.4202, 0.233, 0.4196], ["P", "2i", 0.1517, 0.2326, 0.2604], ["P", "2i", 0.2635, 0.6974, 0.7443], ["O", "2i", 0.0513, 0.2115, 0.7808], ["O", "2i", 0.0899, 0.7332, 0.6444], ["O", "2i", 0.1878, 0.1151, 0.1075], ["O", "2i", 0.2301, 0.155, 0.4166], ["O", "2i", 0.2447, 0.4267, 0.1758], ["O", "2i", 0.2379, 0.504, 0.8464], ["O", "2i", 0.2548, 0.8481, 0.8595], ["O", "2i", 0.4566, 0.7088, 0.5675]], "relaxed_in": "r²SCAN+U (U = 2.4 eV on Ni)", "starting_structure": "a calculated one from the Materials Project"}, "ground_state": {"method": "r²SCAN+U", "program": "our DFT code", "energy_above_hull_meV_per_atom": 0, "magnetic_order": "ferromagnetic", "kind_of_order_is_decided_in_this_method": false}, "notes_on_the_results": {"notes": ["Where the asymmetry is near 1, Vzz's sign and axis say little.", "The remaining notes are on the crystal's structure and ground state.", "The magnetic order is undecided, since the lowest states are too close to rank with confidence.", "The gap depends on the order: in r²SCAN+U and on the same k-points, another state, with opposed spins and no net moment, has a gap that is 0.05 eV wider."]}, "run_times": {"this_property": ["Our DFT code, r²SCAN+U single point with electric field gradients (31 atoms, 120 k-points, spin-polarised): 64 s on 16 vCPUs (AMD EPYC)."]}}